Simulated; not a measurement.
{"formula": "Y3TeO7", "space_group": "Cmcm", "property": "orbital make-up of the electronic states", "method": {"name": "r²SCAN, with Löwdin's projections of the states", "program": "our DFT code", "known_error": "In our tests on 61 crystals, our DFT code and VASP agreed within 0.05 eV on a centre and 1 point on a share nine times in ten, but another choice of orbitals often changes a share by 10 to 60% of itself, and typically moves a centre by 0.1 eV, or by 0.3 for an early metal's d and 0.7 for a metal's p."}, "notes": ["Our DFT code projects the states on free atoms' orbitals, made orthogonal by Löwdin's method, and our own script averages over energy, so counts and shares are approximate.", "A shell's centre is the mean energy of the middle 80% of its filled states, over all its element's atoms, and its marks are the means around their 10% and 90% points. Its count includes its share of the bonds, so a formally empty shell has one too.", "What a shell has below the lowest energy that is counted, as in the 2s bands of N, O and F, is left out, so its count can be short.", "Energies are from the Fermi level, and states are counted down to −12 eV, or −17 for Te 5s. A shell may have gaps between its marks, so its centre is a mean and needn't be a level. Weight in a distant band can pull a mark far out, and the centre too.", "Densities of states are of both spins, and are converged to about 5%, except beside narrow peaks and in dips. Those at the Fermi level are averaged over about 0.1 eV, so beside a steep edge they take in its tail.", "The rest of the states lies in shells that aren't named, such as most elements' outer s, or in no orbital, as between the atoms. Most metals' empty p shells aren't projected on, so their neighbours' counts and shares take in part of that weight.", "The d shell of Y is wide enough to take in part of the neighbours' states, so its weight in the filled states and at the Fermi level can be too high.", "These states are calculated without spin–orbit coupling, which would split Te 5p."], "caution": "The crystal's structure or ground state is in some doubt; see the notes after the results.", "values": {"filled_shells": {"Y 4d": {"electrons_per_atom": 1.1, "centre_eV": -4.9, "lower_mark_eV": -6.8, "upper_mark_eV": -3.5}, "Te 5s": {"electrons_per_atom": 1.2, "centre_eV": -9.7, "lower_mark_eV": -13.2, "upper_mark_eV": -0.2}, "Te 5p": {"electrons_per_atom": 1.4, "centre_eV": -7.7, "lower_mark_eV": -9.2, "upper_mark_eV": -5.8}, "O 2p": {"electrons_per_atom": 4.9, "centre_eV": -4.66, "lower_mark_eV": -7.1, "upper_mark_eV": -3.2}}, "states_at_the_fermi_level_per_eV_per_atom": 0.15, "mean_states_per_eV_per_atom_in_ranges_from_the_fermi_level": {"−1.5 to 0 eV": 0.061, "−0.3 to 0 eV": 0.21, "0 to 0.3 eV": 0.12, "0 to 1.5 eV": 0.061}, "shares_at_the_fermi_level_percent": {"O 2p": 55, "Te 5s": 29, "Y 4d": 7, "Te 5p": 2, "the rest": 7}, "states_at_the_fermi_level_per_eV_per_atom_of_its_element": {"Y 4d": 0.037, "Te 5s": 0.47, "Te 5p": 0.033, "O 2p": 0.13}}, "structure": {"cell": {"a": 7.472, "b": 10.55, "c": 7.584}, "sites": [["Y", "4a", 0, 0, 0], ["Y", "8g", 0.235, 0.2643, 0.25], ["Te", "4b", 0, 0.5, 0], ["O", "4c", 0, 0.1386, 0.25], ["O", "4c", 0, 0.4322, 0.25], ["O", "4c", 0, 0.8696, 0.25], ["O", "16h", 0.2038, 0.3743, 0.5285]], "relaxed_in": "r²SCAN", "starting_structure": "a calculated one from the Alexandria database"}, "ground_state": {"method": "r²SCAN", "program": "our DFT code", "energy_above_hull_meV_per_atom": 125, "magnetic_order": "none"}, "notes_on_the_results": {"notes": ["Within 1.5 eV of the Fermi level the density of states, per eV and atom and averaged over about 0.1 eV, is highest (0.24) at −0.20 eV. It stays above half of that from −0.38 to +0.08 eV. Unaveraged, it is under 0.002, as in a gap or a very light band, from about −2.53 to −0.78 eV.", "The remaining notes are on the crystal's structure and ground state.", "The crystal's relaxation began in space group C222_1 with 22 atoms in the primitive cell, and ended within 0.03 Å of the higher symmetry of space group Cmcm.", "The ground state's Fermi level lies about 0.8 eV above a gap of about 1.7 eV, with 2 electrons between them for every 22 atoms, and about 0.8 eV below a gap of about 1.3 eV, with 2 holes between them for every 22 atoms.", "By the formula's charges, its Te has a partly filled s shell, so in the real crystal those ions may split into two valences and open a gap. In our tests BaBiO₃, SrBiO₃ and BiO₂ were metals with one Bi site, but had gaps in lower forms with two."]}, "run_times": {"this_property": ["Our DFT code, r²SCAN single point with density of states (22 atoms, 180 k-points, 1,089-point k-mesh for the density of states): 93 s on 16 vCPUs (AMD EPYC)."]}}